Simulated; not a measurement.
{"formula": "HgAu2F8", "space_group": "P4/mcc", "property": "large polarons", "method": {"name": "r²SCAN, by Fröhlich's model and Feynman's solution of it, from the band masses, the Born charges and the vibrations at Γ", "program": "dft", "known_error": "In our tests on six simple semiconductors and halides, the electrons' coupling lay within 20% of the value that follows from measurements in five (listed by Devreese, arXiv:cond-mat/0004497) and was half of it in CuCl (whose measured phonon we took from memory), and holes, edges of d or f bands and compounds of Pb, Bi or Po weren't tested."}, "notes": ["Spin–orbit coupling is left out. Where an edge is made of the levels of Hg or Au, other than s levels, it can change that carrier's mass severalfold, and the other values change with the mass.", "Masses are in electron masses, at the polar phonons' energy from each band edge, and α is the Fröhlich coupling. The model leaves out short-range forces, which can trap a carrier whatever its α.", "The remaining notes are on the crystal's structure and ground state.", "In our tests on compounds of Rh, Ir, Pd, Pt or Au with oxygen or a halogen, the gap in r²SCAN was typically 30 to 50% narrower than HSE06's, which may itself be too wide.", "With spin–orbit coupling a gap in r²SCAN is usually too narrow, so it needn't be nearer the real one than the gap without."], "caution": "The crystal's structure or ground state is in some doubt; see the notes after the results.", "values": {"electron_frohlich_coupling": 4.12, "electron_polaron_binding_meV": 129, "electron_polaron_mass_m_e": 3.9, "hole_frohlich_coupling": null, "hole_polaron_binding_meV": null, "hole_polaron_mass_m_e": null, "mean_longitudinal_polar_phonon_meV": 29}, "structure": {"cell": {"a": 5.786, "c": 10.452}, "sites": [["Hg", "2a", 0, 0, 0.25], ["Au", "4e", 0, 0.5, 0], ["F", "16n", 0.152, 0.3131, 0.1286]], "relaxed_in": "r²SCAN", "starting_structure": "a measured one from the Crystallography Open Database"}, "ground_state": {"method": "r²SCAN", "program": "dft", "energy_above_hull_meV_per_atom": 0, "magnetic_order": "none"}, "notes_on_the_results": {"notes": ["ε∞ is 2.93 and ε₀ is 5.29, and 1/ε∞ − 1/ε₀, as a mean over directions, is 0.152. The longitudinal polar modes that screen most lie between 12 and 77 meV. One mean stands for them only roughly.", "Electrons, at M: the conductivity mass is 1.3, and α uses ⟨√m⟩² = 1.4. Summed over the polar modes, α is 4.12, and with a mean phonon of 30 meV the length √(ħ/2mω) is 9.7 Å. The polaron is bound by 129 meV, and its mass is 3.9.", "Holes, at M: the conductivity mass is 2.2, and α uses ⟨√m⟩² = 2.3, over 2 bands. Summed over the polar modes, α is 5.30, and with a mean phonon of 29 meV the length √(ħ/2mω) is 7.6 Å. The polaron is bound by 169 meV, and its mass is 11. The bands' mixing, which is left out, would make the polaron heavier. None of these numbers for the holes counts as a value, since in r²SCAN another valley at Γ, or a flat stretch of the band, lies within 0.05 eV of their edge, and the model leaves that out.", "The remaining notes are on the crystal's structure and ground state.", "Learned potentials relaxed some other structures of this formula and put them higher, and DFT didn't calculate them, so one may still be lower."]}, "run_times": {"this_property": ["r²SCAN DFPT Γ-point phonons, permittivity and Born charges with their ground state (22 atoms, 75 k-points, further k-points of its own for the field's response): 1.8 min on 16 vCPUs (Intel Xeon).", "r²SCAN single point with band energies (22 atoms, 36 k-points, bands at 49 k-points): 11 s on 16 vCPUs (Intel Xeon).", "r²SCAN single point with band energies, 2 runs (22 atoms, 36 k-points, bands at 3 k-points): 12 to 13 s each on 4 vCPUs (Intel Xeon).", "Together these used 33 vCPU-minutes."]}}